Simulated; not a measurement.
{"formula": "C17H16N4", "space_group": "Pc", "property": "relaxed structure and formation energy", "method": {"name": "r²SCAN+rVV10", "program": "dft", "known_error": "On molecular and organic crystals with hydrogen in our tests, none with a Hubbard U, it put 14 formation energies 0.1 eV per atom below their measured enthalpies, and made volumes 5% too small, on average. Its competing phases and elements may have used any of our builds. Put on one zero, their energies agreed within 0.13 meV per atom in nine of ten, but about one magnetic run in fifty ended in another state."}, "notes": ["The hull is built from a list of measured and predicted phases of these elements, in the same method. Most of those were relaxed by a learned potential and then loosely by DFT, which in a few left the potential's cell as it was.", "The formation energy leaves out zero-point energy, which matters with so much hydrogen.", "The cohesive energy is relative to free atoms, and not to free molecules.", "An organic compound can lie far above the hull and still keep, since its bonds change only over high barriers.", "The groups are judged by their atoms' distances, and leave out bonds to metals.", "A label such as C1 counts that element's sites, in the structure's order.", "The formation energy is relative to graphite, H₂ molecules and N₂ molecules.", "Our list of phases has no other structure of this formula, so none was compared."], "caution": "Some of these results are doubtful; see the notes after them.", "values": {"formation_energy_eV_per_atom": 0.046, "energy_above_hull_meV_per_atom": 239, "cohesive_energy_eV_per_atom": 5.02, "band_gap_eV": 1.33, "gap_is_direct": false, "least_direct_gap_eV": 1.4, "density_g_per_cm3": 1.34, "volume_Å3_per_atom": 9.26, "magnetic_order": "none", "covalent_groups_of_non_metals_per_formula_unit": {"C17H16N4": 1}, "dimensions_of_bonding": 0, "is_polar": true, "nearest_neighbours_Å": {"C–H": 1.08, "C–N": 1.16, "C–C": 1.37}, "neighbours": {"C1, C4, C11 and C13": "1 H at 1.08 Å and 2 C at 1.37 to 1.42 Å (C–C–C 120 to 122°)", "C2 and C8": "2 H at 1.08 to 1.10 Å (108 to 109° apart), 1 N at 1.47 Å and 1 C at 1.52 Å (N–C–C 110 to 111°)", "C3": "1 N at 1.33 Å and 2 C at 1.43 Å", "C5, C9 and C10": "3 C at 1.40 to 1.43 Å", "C6, C15 and C17": "1 N at 1.16 Å and 1 C at 1.40 to 1.43 Å (N–C–C 174 to 180°)", "C7 and C14": "2 H at 1.09 to 1.10 Å (107 to 108° apart) and 2 C at 1.52 to 1.53 Å (C–C–C 111 to 112°)", "C12": "1 H at 1.10 Å and 3 C (2 at 1.52 and 1 at 1.53 Å)", "C16": "3 H at 1.09 Å and 1 C at 1.52 Å", "H1, H2, H3, H4, H5, H6, H7, H8, H9, H10, H11, H12, H13, H14, H15 and H16": "1 C at 1.08 to 1.10 Å", "N1, N3 and N4": "1 C at 1.16 Å", "N2": "3 C (1 at 1.33 and 2 at 1.47 Å)"}, "lowest_mixture_of_other_formulas": [{"formula": "NH3", "space_group": "P2_13", "share_of_atoms": 0.432, "formation_energy_eV_per_atom": -0.365, "structure_is_from": "the Materials Project"}, {"formula": "C", "share_of_atoms": 0.432}, {"formula": "CH4", "space_group": "I-43m", "share_of_atoms": 0.135, "formation_energy_eV_per_atom": -0.258, "structure_is_from": "the Materials Project"}], "energy_above_that_mixture_meV_per_atom": 239}, "structure": {"cell": {"a": 6.778, "b": 14.115, "c": 8.426, "beta": 121.77}, "sites": [["C", "2a", 0, 0.0014, 0], ["C", "2a", 0.014, 0.3439, 0.5289], ["C", "2a", 0.0442, 0.1711, 0.535], ["C", "2a", 0.0626, 0.0917, 0.0668], ["C", "2a", 0.1309, 0.0785, 0.6055], ["C", "2a", 0.1912, 0.281, 0.223], ["C", "2a", 0.2149, 0.4132, 0.5944], ["C", "2a", 0.2158, 0.2645, 0.8289], ["C", "2a", 0.2625, 0.1082, 0.2451], ["C", "2a", 0.3204, 0.201, 0.3226], ["C", "2a", 0.3419, 0.061, 0.7764], ["C", "2a", 0.3519, 0.4261, 0.8057], ["C", "2a", 0.4035, 0.0293, 0.3441], ["C", "2a", 0.4243, 0.33, 0.903], ["C", "2a", 0.5118, 0.2153, 0.5037], ["C", "2a", 0.5613, 0.49, 0.8699], ["C", "2a", 0.8632, 0.1744, 0.3416], ["H", "2a", 0.0844, 0.2972, 0.8497], ["H", "2a", 0.1419, 0.4811, 0.5265], ["H", "2a", 0.2591, 0.196, 0.8972], ["H", "2a", 0.235, 0.4596, 0.8422], ["H", "2a", 0.3299, 0.3884, 0.5483], ["H", "2a", 0.4604, 0.1181, 0.8539], ["H", "2a", 0.4994, 0.3384, 0.0531], ["H", "2a", 0.5081, 0.4408, 0.302], ["H", "2a", 0.5576, 0.2977, 0.8844], ["H", "2a", 0.5645, 0.0406, 0.4763], ["H", "2a", 0.6545, 0.5002, 1.0211], ["H", "2a", 0.6834, 0.4579, 0.8379], ["H", "2a", 0.8432, 0.0089, 0.3648], ["H", "2a", 0.8898, 0.3707, 0.5638], ["H", "2a", 0.9248, 0.333, 0.3786], ["H", "2a", 0.955, 0.1506, 0.9837], ["N", "2a", 0.0829, 0.3471, 0.1407], ["N", "2a", 0.0998, 0.253, 0.6259], ["N", "2a", 0.6694, 0.2239, 0.6557], ["N", "2a", 0.7128, 0.1697, 0.1874]], "relaxed_in": "r²SCAN+rVV10", "before_relaxation": {"source": "a measured one from the Crystallography Open Database", "space_group": "Pc", "cell": {"a": 6.97, "b": 14.233, "c": 8.609, "beta": 122.48}, "sites": [["C", "2a", 0, 0.0012, 0], ["C", "2a", 0.0115, 0.3434, 0.5225], ["C", "2a", 0.0416, 0.1705, 0.5342], ["C", "2a", 0.0631, 0.0902, 0.0673], ["C", "2a", 0.1283, 0.0789, 0.6046], ["C", "2a", 0.1926, 0.2785, 0.2189], ["C", "2a", 0.2094, 0.4101, 0.5857], ["C", "2a", 0.2099, 0.2657, 0.8209], ["C", "2a", 0.2606, 0.1061, 0.2432], ["C", "2a", 0.321, 0.1983, 0.3197], ["C", "2a", 0.335, 0.0617, 0.7743], ["C", "2a", 0.349, 0.4242, 0.7951], ["C", "2a", 0.3966, 0.0272, 0.3415], ["C", "2a", 0.4173, 0.3285, 0.8918], ["C", "2a", 0.514, 0.2131, 0.4991], ["C", "2a", 0.5566, 0.4859, 0.8572], ["C", "2a", 0.8614, 0.1733, 0.3388], ["H", "2a", 0.0988, 0.296, 0.8421], ["H", "2a", 0.1478, 0.471, 0.5241], ["H", "2a", 0.2478, 0.204, 0.8871], ["H", "2a", 0.2478, 0.46, 0.8321], ["H", "2a", 0.3188, 0.384, 0.5511], ["H", "2a", 0.4378, 0.115, 0.8391], ["H", "2a", 0.4808, 0.339, 0.0251], ["H", "2a", 0.5048, 0.446, 0.2951], ["H", "2a", 0.5308, 0.297, 0.8701], ["H", "2a", 0.5478, 0.036, 0.4551], ["H", "2a", 0.6468, 0.497, 0.9951], ["H", "2a", 0.6678, 0.459, 0.8301], ["H", "2a", 0.8608, 0.005, 0.3751], ["H", "2a", 0.9048, 0.368, 0.5591], ["H", "2a", 0.9268, 0.331, 0.3831], ["H", "2a", 0.9788, 0.144, 0.9991], ["N", "2a", 0.0892, 0.3441, 0.1389], ["N", "2a", 0.0944, 0.2524, 0.6196], ["N", "2a", 0.6689, 0.222, 0.6471], ["N", "2a", 0.7152, 0.1703, 0.1874]]}}, "measured": ["Measured at 150 K: a = 6.970 Å, b = 14.233 Å, c = 8.609 Å and β = 122.48° (Cole et al., Acta Crystallographica B, 1997; COD 2101908). The relaxed volume is 4.9% smaller. In the measured cell, the relaxed fractional coordinates put every atom but H within 0.09 Å of its measured place, and every H within 0.20 Å. A measured place of H is often rough, above all where it was found with X-rays, which hardly see H and put it too near the atom that it is bonded to."], "notes_on_the_results": {"notes": ["DFT reaches this structure both by itself and after a learned potential has taken the relaxation's first steps. No distortion of lower symmetry was looked for, except any that an order of spins or orbitals brings, so the crystal may be unstable against one.", "The strongest bonds, judged by their lengths, form separate C₁₇H₁₆N₄ groups, and the shortest contact between those is H–H at 2.13 Å. Between atoms other than H it is N–N at 3.08 Å.", "No moments survive from a start with parallel spins.", "The band gap is indirect, from the zone-boundary point k = (0.5, 0.5, 0) to Γ. The least direct gap lies at the zone-boundary point k = (0, 0.5, 0). Here k is in the reciprocal axes of the conventional cell.", "In our tests on crystals of molecules, so narrow a gap in r²SCAN+rVV10 was typically 25 to 40% narrower than HSE06's, which may itself be too narrow."]}, "run_times": {"relaxation_and_ground_state": ["The learned potential PET-MAD, first guess at the structure, which DFT may not use (74 atoms): 45 s on 4 vCPUs (Intel Xeon).", "r²SCAN+rVV10 single point, 2 runs (74 atoms, 12 k-points, spin-polarised): 24 to 26 s each on 16 vCPUs (AMD EPYC).", "r²SCAN+rVV10 relaxation, 5 runs (74 atoms): from 16 s (20 k-points, 2 steps) to 49 s (60 k-points, 2 steps) on 16 vCPUs, summing to 2.6 min.", "r²SCAN+rVV10 single point with band energies, 2 runs (74 atoms, 20 k-points): 29 s (bands at 45 k-points) and 34 s (bands at 81 k-points) on 16 vCPUs (AMD EPYC).", "Together these used 75 vCPU-minutes."]}}